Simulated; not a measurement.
{"formula": "YBi(PO4)2", "space_group": "I-4m2", "property": "spin–orbit splittings at the band edges", "method": {"name": "r²SCAN with spin–orbit coupling", "program": "dft", "known_error": "In our tests on 11 semiconductors with no atom heavier than tellurium, r²SCAN's split-off energies were typically 5% under the measured ones (in Carrier and Wei, arXiv:cond-mat/0403409), while its gaps are usually too narrow, and its spin splittings have had only one test against measurement (Sakano et al., arXiv:1205.3005)."}, "notes": ["The bands, and so the gap, were made self-consistent with spin–orbit coupling, with no atom moved.", "Coordinates of k are in the reciprocal axes of the conventional cell.", "The remaining notes are on the crystal's structure and ground state.", "With spin–orbit coupling a gap in r²SCAN is usually too narrow, so it needn't be nearer the real one than the gap without."], "structure": {"cell": {"a": 7.015, "c": 6.11}, "sites": [["Y", "2a", 0, 0, 0], ["Bi", "2c", 0, 0.5, 0.25], ["P", "2b", 0, 0, 0.5], ["P", "2d", 0, 0.5, 0.75], ["O", "8i", 0.1696, 0, 0.6606], ["O", "8i", 0.3247, 0, 0.0966]], "relaxed_in": "r²SCAN", "starting_structure": "a calculated one, made by putting other elements into a structure from the Materials Project or the Crystallography Open Database and relaxing it with the learned potential PET-OMat"}, "values": {"r²SCAN_gap_without_the_coupling_eV": 5.44, "r²SCAN_gap_with_the_coupling_eV": 4.18, "valence_top_at": "zone-boundary point k = (0.5, 0.5, 0)", "conduction_bottom_at": "zone-boundary point k = (0.5, 0.5, 0.5)", "valence_spin_splitting_meV": 0, "valence_spin_splitting_coefficient_α_eV_Å": "under 0.05", "conduction_spin_splitting_meV": 100}, "ground_state": {"method": "r²SCAN", "program": "dft", "energy_above_hull_meV_per_atom": 22, "magnetic_order": "none"}, "notes_on_the_results": {"notes": ["Without the coupling, the conduction edge at the zone-boundary point k = (0.5, 0.5, 0) has three levels within 769 meV. With it, the second pair of levels there lies 1.74 eV higher than the first, and the third 2.09 eV higher. The closest fit to one threefold level has a split-off energy of 1.80 eV. That doesn't count as a value, since levels so far apart may be unrelated, and fit by chance.", "Without the coupling, the valence edge isn't a threefold level that lies clear of the other bands, so it gets no split-off energy.", "Spins at the valence edge: the band's two branches lie within 1 meV of each other. Near the zone-boundary point k = (0.5, 0.5, 0) they have no splitting that is linear in k, or one with a coefficient under 0.05 eV Å. The fit gives about 0.017, which is too small to be resolved here.", "Spins at the conduction edge: the band's two branches lie 105 meV apart, with their spins along [0 0 1]. The edge is a valley away from the k-points at which time reversal makes them meet, so it has no linear coefficient. Of such points the band comes nearest to the edge at the zone-boundary point k = (0.5, 0.5, 0), 169 meV higher, near which its branches part by 2αk, with α of 0.60 eV Å along [1 1 0], 0.18 along [1 −1 0], and next to nothing at right angles to both.", "The remaining notes are on the crystal's structure and ground state.", "Without spin–orbit coupling, a wide gap in r²SCAN of an oxide of Bi is typically within about 10% of the measured edge of absorption."]}, "run_times": {"this_property": ["r²SCAN+SOC single point with band energies (12 atoms, 4×4×4 k-mesh, with a search for the band edges over many further k-points): 15 s on 16 vCPUs (AMD EPYC)."]}}